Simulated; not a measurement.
{"material": "amorphous Y₀.₉Ga₀.₁O₁.₅ on monolayer MoS₂", "family": "amorphous insulators on monolayer channels", "design": {"channel": "MoS2", "host": "Y", "guest": "Ga", "share": 0.1, "nitrogen": 0}, "what": "one periodic stack of amorphous Y₀.₉Ga₀.₁O₁.₅ and monolayer MoS₂, with two interfaces", "formula": "Ga4Mo12Y40H8O70S24", "method": "A stack is periodic, with one perfect trigonal prismatic sheet of 12 formula units between the two faces of a film of the insulator. The film was melted and quenched alone by the learned potential PET-MAD, with every mass set to 25 u, and four hydrogens on each face, which extra anions balance (two H₂O in an oxide). Restraints kept it within 21 Å, the anions apart, and each hydrogen on an anion near its face. That potential, with D3's dispersion, laid the sheet on the film and set the stack's height. Then r²SCAN+rVV10 relaxed its atoms for up to about eight steps at Γ, and r²SCAN at one other k-point lined up the sheet and the film's middle by the potentials at their atoms. The insulator's edges are medians over 6 cells of the glass alone, which PET-MAD quenched and r²SCAN relaxed. They are from PBE0 with 1/ε∞ of exact exchange, in one snapshot of PET-MAD's zero-point and 300 K vibrations. The sheet is cut from the 2H crystal, as r²SCAN+rVV10 relaxes that. Its edges are the free sheet's in HSE06, each moved as spin–orbit coupling moves r²SCAN's. The code is our DFT code, but for the crystal, the spin–orbit shifts and the glass's ε∞, which are VASP's.", "check_against_measurements": {"summary": "This method failed its check, against 20 barriers for holes by photoemission on MoS₂ and WS₂ of one or more layers. A change of insulator was 1.31 eV off (root mean square), where 0.5 was allowed and predicting no change gives 1.28. The values were 1.0 eV off, and the worst, one each of TiO₂ and ZnO, 2.5 eV. Three changes of channel on silica were 0.95 eV off, against 0.57. Six conduction edges by internal photoemission were from 0.4 eV too low to 1.4 eV too high. These figures are from before hydrogen was tethered to the anions in the melt. The channel's gap, which the barrier for electrons subtracts, is unchecked, as are the density, the permittivity and the bonds.", "properties": {}}, "caveats": ["The barriers rest on the dipoles of the film's faces, which the potential and the assumed amount of hydrogen set, and the standard errors leave that out. The potential feels no long-range field, and nothing keeps a film unpolarised. So a stack's barriers are for the film's middle, between faces whose own can differ by 2 eV. An insulator that is grown on a sheet may meet it quite differently, and its screening of the sheet's gap isn't included.", "A stack has a gap if r²SCAN gives it over 0.3 eV at its one k-point. The others are averaged in, and the mean is unsound if they are the majority.", "By our own rule, a cell is partly crystallised if its cations' strongest Bragg peak is over half a perfect crystal's. Glassy ones have 0.15 to 0.4 of it, and some lie between.", "The hybrid's gaps of these glasses can miss those of real films by about 2 eV either way. Silica's is 9.9 eV against a measured 8.9 (Afanas'ev and Stesmans, 2000).", "The quick quench leaves defects in some films, such as molecules of water, or silicon with under four anions."], "this_stack": {"electron_barrier_ev": 3.246, "hole_barrier_ev": 0.341, "r2scan_gap_at_one_k_point_ev": 1.205}, "mean_of_all_stacks": {"electron_barrier_ev": 3.301, "hole_barrier_ev": 0.289, "percent_with_a_gap": 100.0}, "partly_crystallised": false, "strongest_bragg_peak_of_the_cations": 0.255, "closest_pair_across_without_hydrogen": {"atoms": "S–O", "angstrom": 2.76}, "hydrogens_on_no_anion": 0, "oxygens_with_two_or_more_hydrogens": 0, "quench_ps": 14.4, "structure_from_learned_potential": {"lattice_angstrom": [[11.0, 0.0, 0.0], [-5.5, 9.526, 0.0], [0.0, 0.0, 24.919]], "sites_fractional": [["Mo", 0.1496, 0.6571, 0.0639], ["S", 0.8115, 0.3217, 0.0036], ["S", 0.8177, 0.3234, 0.1267], ["Mo", 0.3147, 0.9886, 0.0656], ["S", 0.9813, 0.6563, 0.0024], ["S", 0.9855, 0.6587, 0.1268], ["Mo", 0.1499, 0.1561, 0.0644], ["S", 0.8144, 0.8208, 0.0027], ["S", 0.8154, 0.8226, 0.1276], ["Mo", 0.3162, 0.4888, 0.0641], ["S", 0.9816, 0.1544, 0.0017], ["S", 0.9824, 0.1557, 0.1255], ["Mo", 0.4814, 0.8222, 0.0655], ["S", 0.1491, 0.4896, 0.0013], ["S", 0.1477, 0.488, 0.1242], ["Mo", 0.4804, 0.3216, 0.0652], ["S", 0.1494, 0.9887, 0.0027], ["S", 0.1484, 0.9903, 0.1278], ["Mo", 0.6481, 0.6559, 0.0657], ["S", 0.3164, 0.3221, 0.0019], ["S", 0.314, 0.3228, 0.1271], ["Mo", 0.8144, 0.9875, 0.0646], ["S", 0.4835, 0.6573, 0.0029], ["S", 0.4799, 0.6553, 0.1279], ["Mo", 0.6467, 0.1548, 0.0658], ["S", 0.3169, 0.8242, 0.0026], ["S", 0.3146, 0.8214, 0.1276], ["Mo", 0.8151, 0.4905, 0.0655], ["S", 0.4811, 0.1552, 0.0031], ["S", 0.4802, 0.1559, 0.128], ["Mo", 0.982, 0.8231, 0.0651], ["S", 0.648, 0.4894, 0.0032], ["S", 0.6456, 0.4879, 0.1277], ["Mo", 0.9815, 0.3216, 0.0634], ["S", 0.6474, 0.9889, 0.0029], ["S", 0.649, 0.9892, 0.128], ["Y", 0.2905, 0.61, 0.7869], ["Y", 0.961, 0.7105, 0.5524], ["O", 0.815, 0.7321, 0.4097], ["O", 0.6644, 0.3636, 0.5966], ["O", 0.2644, 0.6821, 0.3426], ["O", 0.666, 0.241, 0.2407], ["O", 0.9297, 0.8316, 0.6265], ["O", 0.5383, 0.6275, 0.446], ["O", 0.4259, 0.9365, 0.2729], ["Y", 0.5975, 0.9435, 0.5652], ["O", 0.0772, 0.1749, 0.6073], ["O", 0.8738, 0.3507, 0.8911], ["O", 0.683, 0.6483, 0.7002], ["Y", 0.6909, 0.3137, 0.5127], ["O", 0.1519, 0.2984, 0.3328], ["Y", 0.9599, 0.2038, 0.4208], ["O", 0.3705, 0.3121, 0.2672], ["O", 0.3652, 0.092, 0.7991], ["O", 0.157, 0.1314, 0.4428], ["Y", 0.601, 0.3876, 0.2722], ["Y", 0.2387, 0.7074, 0.6562], ["O", 0.594, 0.2994, 0.3544], ["Y", 0.0265, 0.9211, 0.4037], ["O", 0.9173, 0.4988, 0.3407], ["O", 0.9422, 0.9059, 0.3107], ["O", 0.2456, 0.0437, 0.5684], ["O", 0.0936, 0.1679, 0.811], ["O", 0.3254, 0.5717, 0.6983], ["O", 0.7366, 0.4225, 0.8222], ["O", 0.1446, 0.5004, 0.606], ["Y", 0.2494, 0.8842, 0.764], ["O", 0.8779, 0.7299, 0.7877], ["O", 0.7872, 0.178, 0.5992], ["O", 0.8021, 0.4805, 0.7001], ["Y", 0.1308, 0.4773, 0.5207], ["O", 0.8161, 0.9559, 0.549], ["O", 0.5195, 0.3453, 0.4772], ["Y", 0.6587, 0.5694, 0.7907], ["Y", 0.0307, 0.6101, 0.4236], ["O", 0.0842, 0.7777, 0.3643], ["O", 0.7985, 0.4587, 0.4357], ["O", 0.5598, 0.8972, 0.4774], ["Y", 0.3197, 0.8975, 0.5046], ["O", 0.9698, 0.1999, 0.2516], ["O", 0.6912, 0.5882, 0.319], ["Y", 0.9286, 0.71, 0.7004], ["Ga", 0.5885, 0.0208, 0.4252], ["O", 0.817, 0.546, 0.2342], ["Y", 0.7102, 0.8127, 0.3393], ["Y", 0.7187, 0.8178, 0.4778], ["O", 0.5835, 0.1658, 0.6936], ["O", 0.6396, 0.896, 0.6484], ["O", 0.7856, 0.2093, 0.7838], ["O", 0.3689, 0.8546, 0.5877], ["Y", 0.1818, 0.1791, 0.5266], ["Y", 0.7028, 0.7483, 0.6137], ["O", 0.41, 0.016, 0.4245], ["Y", 0.5819, 0.4088, 0.6704], ["O", 0.5071, 0.6393, 0.7989], ["Y", 0.1278, 0.0222, 0.6484], ["Y", 0.9131, 0.6826, 0.3043], ["Y", 0.5117, 0.5151, 0.5294], ["O", 0.6432, 0.864, 0.2651], ["O", 0.0033, 0.2372, 0.5082], ["O", 0.7387, 0.1961, 0.4409], ["Y", 0.5845, 0.2154, 0.7802], ["Y", 0.6618, 0.0614, 0.2851], ["O", 0.0214, 0.6539, 0.6277], ["Y", 0.7654, 0.1181, 0.6969], ["O", 0.095, 0.4325, 0.8079], ["O", 0.2451, 0.6773, 0.4719], ["Y", 0.6407, 0.5163, 0.407], ["Y", 0.9337, 0.4446, 0.7613], ["Y", 0.5683, 0.7742, 0.7249], ["O", 0.0963, 0.4402, 0.418], ["Ga", 0.9156, 0.1386, 0.5711], ["Y", 0.1268, 0.1224, 0.2844], ["O", 0.0982, 0.6617, 0.7344], ["O", 0.0858, 0.8148, 0.4788], ["O", 0.3166, 0.2392, 0.6726], ["O", 0.4009, 0.8231, 0.7402], ["O", 0.8496, 0.0011, 0.8715], ["O", 0.233, 0.0605, 0.3441], ["O", 0.501, 0.5098, 0.6175], ["O", 0.5101, 0.3635, 0.7576], ["Y", 0.3414, 0.5988, 0.407], ["Y", 0.433, 0.0776, 0.6211], ["O", 0.5246, 0.0951, 0.5379], ["Y", 0.4057, 0.7299, 0.2666], ["O", 0.2614, 0.9276, 0.6724], ["O", 0.8391, 0.2252, 0.3436], ["O", 0.454, 0.6108, 0.3236], ["Y", 0.0363, 0.4024, 0.3062], ["Ga", 0.35, 0.4162, 0.3194], ["O", 0.8474, 0.9788, 0.4105], ["O", 0.2852, 0.4006, 0.5386], ["Y", 0.9452, 0.23, 0.8446], ["O", 0.2568, 0.7617, 0.837], ["O", 0.9352, 0.4923, 0.5312], ["Y", 0.2713, 0.4104, 0.6368], ["O", 0.7762, 0.9538, 0.7453], ["O", 0.5774, 0.9333, 0.3612], ["O", 0.1999, 0.5335, 0.2442], ["O", 0.0971, 0.9769, 0.7363], ["O", 0.9453, 0.3275, 0.6923], ["Y", 0.8949, 0.4207, 0.6254], ["Y", 0.9278, 0.9466, 0.7956], ["Y", 0.273, 0.2043, 0.7638], ["Y", 0.3741, 0.2023, 0.4087], ["O", 0.3988, 0.402, 0.388], ["Ga", 0.7693, 0.3297, 0.38], ["Y", 0.3135, 0.9021, 0.3466], ["O", 0.5566, 0.7283, 0.5505], ["O", 0.7522, 0.6595, 0.5335], ["H", 0.8484, 0.5388, 0.199], ["H", 0.9562, 0.1949, 0.2133], ["H", 0.185, 0.4946, 0.2084], ["H", 0.7105, 0.2671, 0.2059], ["H", 0.1952, 0.7311, 0.8676], ["H", 0.7614, 0.9468, 0.8896], ["H", 0.9302, 0.4282, 0.9143], ["H", 0.7817, 0.405, 0.8538]]}, "structure_after_r2scan": {"lattice_angstrom": [[11.0, 0.0, 0.0], [-5.5, 9.526, 0.0], [0.0, 0.0, 24.919]], "sites_fractional": [["Mo", 0.1138, 0.6575, 0.0559], ["S", 0.7769, 0.3225, 0.9942], ["S", 0.7812, 0.3246, 0.1185], ["Mo", 0.2796, 0.9904, 0.0568], ["S", 0.9461, 0.6569, 0.9932], ["S", 0.9481, 0.6587, 0.1181], ["Mo", 0.1132, 0.1575, 0.0562], ["S", 0.7787, 0.8226, 0.9935], ["S", 0.7807, 0.8248, 0.1192], ["Mo", 0.28, 0.4904, 0.0569], ["S", 0.9464, 0.1575, 0.993], ["S", 0.9454, 0.1569, 0.1181], ["Mo", 0.4464, 0.8237, 0.0569], ["S", 0.1145, 0.4905, 0.9935], ["S", 0.1115, 0.4898, 0.1184], ["Mo", 0.4461, 0.3234, 0.057], ["S", 0.1137, 0.9909, 0.9936], ["S", 0.1124, 0.9909, 0.1192], ["Mo", 0.6134, 0.6573, 0.0571], ["S", 0.2806, 0.3243, 0.9939], ["S", 0.2789, 0.3232, 0.1195], ["Mo", 0.7793, 0.9899, 0.0559], ["S", 0.4469, 0.6573, 0.9943], ["S", 0.4463, 0.6572, 0.12], ["Mo", 0.6122, 0.1566, 0.0572], ["S", 0.281, 0.8248, 0.9938], ["S", 0.2791, 0.823, 0.1194], ["Mo", 0.7795, 0.4905, 0.0565], ["S", 0.4462, 0.157, 0.9942], ["S", 0.4457, 0.1567, 0.1199], ["Mo", 0.9463, 0.8244, 0.0561], ["S", 0.6124, 0.4903, 0.9941], ["S", 0.6131, 0.49, 0.1197], ["Mo", 0.9459, 0.3238, 0.0556], ["S", 0.612, 0.9903, 0.9938], ["S", 0.6138, 0.9902, 0.1195], ["Y", 0.3015, 0.6115, 0.789], ["Y", 0.9714, 0.7113, 0.5557], ["O", 0.8231, 0.7301, 0.4106], ["O", 0.6715, 0.3615, 0.5993], ["O", 0.266, 0.6726, 0.3433], ["O", 0.6741, 0.2365, 0.2392], ["O", 0.9413, 0.8324, 0.6296], ["O", 0.5458, 0.6231, 0.4495], ["O", 0.4254, 0.9315, 0.2758], ["Y", 0.6064, 0.9412, 0.5681], ["O", 0.0873, 0.1753, 0.6099], ["O", 0.9064, 0.3668, 0.8955], ["O", 0.6938, 0.6486, 0.7033], ["Y", 0.7008, 0.3115, 0.5153], ["O", 0.1695, 0.3008, 0.337], ["Y", 0.9702, 0.2015, 0.4233], ["O", 0.3863, 0.315, 0.269], ["O", 0.3768, 0.0929, 0.8018], ["O", 0.163, 0.1314, 0.4453], ["Y", 0.6128, 0.3835, 0.2763], ["Y", 0.2476, 0.7072, 0.6586], ["O", 0.6036, 0.2854, 0.3553], ["Y", 0.035, 0.9193, 0.4067], ["O", 0.9231, 0.4964, 0.3414], ["O", 0.9519, 0.9062, 0.3128], ["O", 0.2552, 0.0432, 0.5705], ["O", 0.1059, 0.1657, 0.8163], ["O", 0.337, 0.5746, 0.7011], ["O", 0.7459, 0.4223, 0.8261], ["O", 0.1547, 0.5007, 0.6087], ["Y", 0.2615, 0.8855, 0.7663], ["O", 0.888, 0.7296, 0.791], ["O", 0.7976, 0.1788, 0.6018], ["O", 0.8105, 0.4796, 0.704], ["Y", 0.1399, 0.4768, 0.5241], ["O", 0.8279, 0.9569, 0.5509], ["O", 0.5299, 0.343, 0.4799], ["Y", 0.6688, 0.5691, 0.7934], ["Y", 0.0365, 0.6084, 0.4274], ["O", 0.0902, 0.7741, 0.367], ["O", 0.8071, 0.4543, 0.4374], ["O", 0.5672, 0.8927, 0.48], ["Y", 0.3272, 0.8974, 0.5083], ["O", 0.0192, 0.2233, 0.2493], ["O", 0.6986, 0.5843, 0.3213], ["Y", 0.9388, 0.7106, 0.7037], ["Ga", 0.5947, 0.0184, 0.4291], ["O", 0.8193, 0.5482, 0.2337], ["Y", 0.7209, 0.8144, 0.342], ["Y", 0.7265, 0.8152, 0.4807], ["O", 0.5959, 0.1669, 0.6962], ["O", 0.6536, 0.898, 0.6513], ["O", 0.7972, 0.2109, 0.7869], ["O", 0.3781, 0.8536, 0.5905], ["Y", 0.1903, 0.1792, 0.5293], ["Y", 0.7144, 0.7483, 0.6166], ["O", 0.4158, 0.0128, 0.4285], ["Y", 0.5903, 0.4086, 0.6735], ["O", 0.519, 0.6415, 0.8018], ["Y", 0.1397, 0.0233, 0.651], ["Y", 0.92, 0.6815, 0.3068], ["Y", 0.5227, 0.5127, 0.533], ["O", 0.6513, 0.8717, 0.2681], ["O", 0.013, 0.239, 0.5107], ["O", 0.7485, 0.1924, 0.4425], ["Y", 0.5958, 0.2163, 0.7822], ["Y", 0.6573, 0.0606, 0.2909], ["O", 0.03, 0.6521, 0.6312], ["Y", 0.776, 0.1178, 0.6994], ["O", 0.1062, 0.4319, 0.8098], ["O", 0.2518, 0.6754, 0.4736], ["Y", 0.6508, 0.5146, 0.41], ["Y", 0.9447, 0.4457, 0.7636], ["Y", 0.5793, 0.7753, 0.7275], ["O", 0.1033, 0.4392, 0.417], ["Ga", 0.9253, 0.1389, 0.5736], ["Y", 0.1392, 0.1243, 0.2888], ["O", 0.1103, 0.6622, 0.7374], ["O", 0.093, 0.8142, 0.4812], ["O", 0.328, 0.2396, 0.6755], ["O", 0.415, 0.8262, 0.7444], ["O", 0.8506, 0.9987, 0.8728], ["O", 0.2431, 0.0576, 0.3481], ["O", 0.5105, 0.5106, 0.6208], ["O", 0.5197, 0.363, 0.7608], ["Y", 0.3516, 0.5997, 0.4107], ["Y", 0.4453, 0.0803, 0.6234], ["O", 0.5353, 0.0934, 0.5401], ["Y", 0.4127, 0.7275, 0.2713], ["O", 0.2734, 0.9291, 0.675], ["O", 0.8543, 0.2247, 0.3438], ["O", 0.4673, 0.6136, 0.3279], ["Y", 0.0599, 0.4135, 0.3129], ["Ga", 0.3664, 0.4184, 0.3219], ["O", 0.8538, 0.9763, 0.4121], ["O", 0.2954, 0.4008, 0.5411], ["Y", 0.9575, 0.2301, 0.8461], ["O", 0.2639, 0.7603, 0.8403], ["O", 0.9457, 0.494, 0.5335], ["Y", 0.2816, 0.4116, 0.6398], ["O", 0.7882, 0.9553, 0.749], ["O", 0.5755, 0.9273, 0.3649], ["O", 0.2162, 0.5311, 0.2439], ["O", 0.1087, 0.978, 0.7391], ["O", 0.9559, 0.3279, 0.6949], ["Y", 0.9017, 0.4194, 0.6281], ["Y", 0.9398, 0.9461, 0.7984], ["Y", 0.2839, 0.2047, 0.767], ["Y", 0.3821, 0.1995, 0.4128], ["O", 0.4165, 0.3997, 0.3892], ["Ga", 0.7815, 0.326, 0.3817], ["Y", 0.318, 0.8972, 0.351], ["O", 0.5688, 0.7276, 0.5534], ["O", 0.7634, 0.6586, 0.5358], ["H", 0.8567, 0.5238, 0.2034], ["H", 0.9701, 0.1961, 0.2155], ["H", 0.1973, 0.4644, 0.2156], ["H", 0.7257, 0.2666, 0.206], ["H", 0.1947, 0.7266, 0.8683], ["H", 0.7512, 0.9418, 0.8788], ["H", 0.9823, 0.4596, 0.9034], ["H", 0.7941, 0.4096, 0.8571]]}, "definitions": "The barrier for holes is the channel's valence edge less the insulator's, and that for electrons is the insulator's conduction edge less the channel's. By our own rule, the glass's valence edge passes over one filled level for every 20 anions, which in oxides usually puts it 0.2 to 0.7 eV under the highest, and with nitrogen can put it further. Its conduction edge passes over up to as many empty levels that are spread over fewer than ten atoms.", "run_times": ["r²SCAN and HSE06 on the channel in our DFT code, 2 runs (3 to 12 atoms): 8 to 30 s each on 16 vCPUs (AMD EPYC, Intel Xeon).", "melt, quench and vibrations of the glass with PET-MAD, 6 runs (100 atoms): 735 to 2,559 s each on 4 vCPUs (AMD EPYC, Intel Xeon).", "r²SCAN relaxation of the glass in our DFT code, 6 runs (100 atoms): 115 to 402 s each on 16 vCPUs (AMD EPYC, Intel Xeon).", "levels of the glass in our DFT code, once with HSE06 and twice with dielectric-dependent PBE0, 6 runs (100 atoms): 218 to 368 s each on 16 vCPUs (AMD EPYC).", "melt and quench of the film with PET-MAD, 16 runs (122 atoms): 1,410 to 2,651 s each on 4 vCPUs (AMD EPYC).", "relaxation of the sheet on the film with PET-MAD and D3, 16 runs (158 atoms): 392 to 1,080 s each on 4 vCPUs (AMD EPYC).", "r²SCAN+rVV10 relaxation of the stack in our DFT code, 16 runs (158 atoms): 68 to 136 s each on 16 vCPUs (AMD EPYC, Intel Xeon)."]}